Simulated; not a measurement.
{"series": "Mg in place of Si at the dislocations of Si", "what_changes": "the dislocation", "about": "These values are gathered from the members' own records, and the series may have further members that aren't given here. A pair of members is compared in the methods that have both. The methods disagree on it if two put it in opposite orders, each by more than any stated margin, and it's otherwise too close to tell if one is within that margin. Signs are counted likewise. A percentage is null where the mean size is within the margin. Agreement between methods doesn't show that they're right.", "quantities": [{"quantity": "the binding energy at the best place found, with the Fermi level at mid-gap unless a note says otherwise, in eV (positive for attraction)", "methods_and_checks": ["Plane-wave PAW DFT, on periodic arrays of dislocations 1 to 4 nm apart. r²SCAN relaxed the structures, and the other methods are single points. This kind of calculation missed its small check against measurements. In Si, r²SCAN binds neutral O 44% and neutral B 90% more strongly than measured, and neutral Au 53% more weakly, though measurements average over sites. A weaker check of sites, mostly against images of nitride alloys, passed with 9 of 10: in eight cases in GaN, AlN and diamond (four from one experiment) r²SCAN puts the solute on the observed side of the core, as its size alone would, and in GaN it picks the dislocation that gathers more Al, but not the one that gathers more Mg. Binding energies in other hosts, and the charge levels, are unchecked."], "members": [{"member": "30° Shockley partial", "note": "Its charge is 0 at the core and −1 in the perfect crystal.", "r²SCAN": 0.99, "HSE06": 1.02, "dielectric-dependent r²SCAN hybrid": 0.99}, {"member": "90° Shockley partial (double period)", "note": "Its charge is 0 at the core and −1 in the perfect crystal.", "r²SCAN": 1.1, "HSE06": 1.22, "dielectric-dependent r²SCAN hybrid": 1.13}, {"member": "90° Shockley partial (single period)", "note": "Its charge is 0 at the core and −1 in the perfect crystal.", "r²SCAN": 1.44, "HSE06": 1.56, "dielectric-dependent r²SCAN hybrid": 1.47}, {"member": "Frank partial of interstitial type", "note": "Its charge is 0 at the core and −1 in the perfect crystal.", "r²SCAN": 2.55, "HSE06": 2.72, "dielectric-dependent r²SCAN hybrid": 2.63}, {"member": "Frank partial of vacancy type", "note": "Its charge is 0 at the core and −1 in the perfect crystal.", "r²SCAN": 2.8, "HSE06": 2.97, "dielectric-dependent r²SCAN hybrid": 2.88}, {"member": "perfect 60° dislocation (glide set)", "note": "Its charge is 0 at the core and −1 in the perfect crystal. In r²SCAN the clean cell would itself take up charge at that Fermi level, so the neutral line isn't the true reference there.", "r²SCAN": 1.74, "HSE06": 1.88, "dielectric-dependent r²SCAN hybrid": 1.74}, {"member": "Lomer edge dislocation", "note": "Its charge is −1 at the core and −1 in the perfect crystal. Its record lists doubts.", "r²SCAN": 1.95, "HSE06": 1.98, "dielectric-dependent r²SCAN hybrid": 2.0}, {"member": "perfect screw dislocation (glide set)", "note": "Its charge is 0 at the core and −1 in the perfect crystal.", "r²SCAN": 1.29, "HSE06": 1.38, "dielectric-dependent r²SCAN hybrid": 1.3}], "agreement": {"margin": 0.03, "all methods": {"on_each_member's_sign": {"agree": 8, "disagree": 0}, "on_each_pair's_order": {"agree": 28, "disagree": 0}}, "HSE06 against r²SCAN": {"on_each_member's_sign": {"agree": 8, "disagree": 0}, "on_each_pair's_order": {"agree": 28, "disagree": 0}, "mean_difference": 0.109, "mean_absolute_difference_as_percent_of_the_mean_size": 6.3, "mean_absolute_difference_in_changes_between_members_as_percent_of_their_mean_size": 8.2}, "dielectric-dependent r²SCAN hybrid against r²SCAN": {"on_each_member's_sign": {"agree": 8, "disagree": 0}, "on_each_pair's_order": {"agree": 28, "disagree": 0}, "mean_difference": 0.035, "mean_absolute_difference_as_percent_of_the_mean_size": 2.0, "mean_absolute_difference_in_changes_between_members_as_percent_of_their_mean_size": 4.9}}}]}